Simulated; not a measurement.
{"formula": "CsH2PO4", "space_group": "P2_1/m", "property": "relaxed structure and ground state", "method": {"name": "r²SCAN+rVV10", "program": "dft", "in_general": "The crystal is relaxed with density functional theory in a plane-wave PAW code, using r²SCAN+rVV10, with spin. That is r²SCAN, a meta-GGA functional, with the nonlocal rVV10 term for dispersion forces. DFT starts from a learned potential's guess (PET-MAD or PET-OMat) where that lies near the starting structure, and from the starting structure too where the guess goes far. A few collinear magnetic orders are tried wherever a moment survives, and the relaxation keeps the starting symmetry unless such an order lowers it. All this is at 0 K, for perfectly ordered crystals, without zero-point energy, spin–orbit coupling or a Hubbard U.", "caveats": ["In the real crystal, the H of each of the shortest hydrogen bonds lies in one of two places at random. Here it lies midway between them."]}, "structure": {"cell": {"a": 4.884, "b": 6.207, "c": 7.721, "beta": 107.4}, "sites": [["Cs", "2e", 0.4842, 0.25, 0.737], ["H", "2a", 0, 0, 0], ["H", "2e", 0.6715, 0.25, 0.3592], ["P", "2e", 0.0236, 0.25, 0.2371], ["O", "2e", 0.3438, 0.25, 0.3204], ["O", "2e", 0.887, 0.25, 0.3985], ["O", "4f", 0.0895, 0.546, 0.8764]], "relaxed_in": "r²SCAN+rVV10", "starting_structure": "a calculated one from the Materials Project", "before_relaxation": {"space_group": "P2_1/m", "cell": {"a": 4.949, "b": 6.589, "c": 8.039, "beta": 107.82}, "sites": [["Cs", "2e", 0.4494, 0.25, 0.7318], ["H", "2a", 0, 0, 0], ["H", "2e", 0.6723, 0.25, 0.345], ["P", "2e", 0.0316, 0.25, 0.2298], ["O", "2e", 0.3501, 0.25, 0.318], ["O", "2e", 0.8885, 0.25, 0.3828], ["O", "4f", 0.0796, 0.5555, 0.8802]]}}, "values": {"volume_Å3_per_atom": 13.96, "density_g_per_cm3": 3.42, "formation_energy_eV_per_atom": -1.997, "cohesive_energy_eV_per_atom": 4.55, "band_gap_eV": 6.04, "least_direct_gap_eV": 6.16, "magnetic_order": "none"}, "measured": ["Measured at an unlisted temperature, in space group P2_1: a = 4.883 Å, b = 6.372 Å, c = 7.906 Å and β = 107.73° (Itoh et al., Journal of the Physical Society of Japan 52, 2626, 1983; COD 1535907). That crystal had deuterium in place of hydrogen. The relaxed volume is 4.7% smaller. The relaxed crystal is more symmetric than the measured one: its cell's shape differs by strains of up to 1.8%, and its atoms are displaced by up to 0.23 Å."], "notes_on_the_results": {"notes": ["Relaxed CsH₂PO₄: space group P2_1/m, 16 atoms in the primitive cell, 13.96 Å³ per atom, 3.42 g/cm³", "Neighbours: Cs has 13 O at 3.08 to 3.71 Å. H1 has 2 O at 1.20 Å (180° apart). H2 has 1 O at 1.00 Å, and faces 1 O at 1.54 Å (O–H···O 174°). P has 4 O (1 at 1.50, 2 at 1.55 and 1 at 1.58 Å). O1 has 1 P at 1.50 Å and 3 Cs (1 at 3.08 and 2 at 3.28 Å). O2 has 1 H at 1.00 Å, 1 P at 1.58 Å and 4 Cs (1 at 3.28, 2 at 3.59 and 1 at 3.71 Å). O3 has 1 H at 1.20 Å, 1 P at 1.55 Å and 3 Cs (1 at 3.08, 1 at 3.34 and 1 at 3.37 Å). The shortest Cs–P distance is 3.84 Å.", "Formation energy: −1.997 eV per atom, from bcc Cs (space group Im-3m), H₂ molecules, black P (space group Cmce; measured enthalpies start from red P or else from white P, which lies higher) and O₂ molecules.", "Magnetism: no moments survive from a start with parallel spins.", "Band gap (r²SCAN+rVV10): 6.04 eV, indirect, from the zone-boundary point k = (0.5, 0, 0) to Γ. The least direct gap is 6.16 eV, at Γ. Here k is in the reciprocal axes of the conventional cell."]}, "run_times": {"this_calculation": ["The learned potential PET-MAD, first guess at the structure, which DFT may not use (16 atoms): 13 s on 4 vCPUs (Intel Xeon).", "r²SCAN+rVV10 single point (16 atoms, 40 k-points, spin-polarised): 8 s on 4 vCPUs (AMD EPYC).", "r²SCAN+rVV10 single point (16 atoms, 162 k-points): 7 s on 16 vCPUs (AMD EPYC).", "r²SCAN+rVV10 relaxation (16 atoms, 40 k-points, 9 steps): 17 s on 16 vCPUs (AMD EPYC).", "r²SCAN+rVV10 single point with band energies (16 atoms, 54 k-points, bands at 101 k-points): 9 s on 16 vCPUs (AMD EPYC).", "r²SCAN+rVV10 single point with band energies (16 atoms, 54 k-points, bands at 10 k-points): 5 s on 4 vCPUs (AMD EPYC).", "Together these used 11 vCPU-minutes."]}}